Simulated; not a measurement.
{"formula": "Cs2Cd2AsP", "space_group": "P4mm", "property": "spin–orbit splittings at the band edges", "method": {"name": "r²SCAN with spin–orbit coupling", "program": "dft", "known_error": "In our tests on 11 semiconductors with no atom heavier than tellurium, r²SCAN's split-off energies were typically 5% under the measured ones (in Carrier and Wei, arXiv:cond-mat/0403409), while its gaps are usually too narrow, and its spin splittings have had only one test against measurement (Sakano et al., arXiv:1205.3005)."}, "notes": ["The bands, and so the gap, were made self-consistent with spin–orbit coupling, with no atom moved."], "caution": "The crystal's structure or ground state is in some doubt; see the notes after the results.", "values": {"r²SCAN_gap_without_the_coupling_eV": 0.58, "r²SCAN_gap_with_the_coupling_eV": 0.52, "valence_top_at": "Z", "conduction_bottom_at": "Γ", "valence_spin_splitting_meV": 0, "valence_spin_splitting_coefficient_α_eV_Å": "under 0.05", "conduction_spin_splitting_meV": 0, "conduction_spin_splitting_coefficient_α_eV_Å": "under 0.05"}, "structure": {"cell": {"a": 4.581, "c": 8.558}, "sites": [["Cs", "1a", 0, 0, 0], ["Cs", "1b", 0.5, 0.5, 0.2891], ["Cd", "2c", 0.5, 0, 0.6503], ["As", "1a", 0, 0, 0.4641], ["P", "1b", 0.5, 0.5, 0.8257]], "relaxed_in": "r²SCAN+rVV10", "starting_structure": "a calculated one from the Open Quantum Materials Database"}, "ground_state": {"method": "r²SCAN+rVV10", "program": "dft", "energy_above_hull_meV_per_atom": 2, "magnetic_order": "none"}, "notes_on_the_results": {"notes": ["Without the coupling, neither edge is a threefold level that lies clear of the other bands, so no split-off energy is given.", "Spins at the valence edge: the band's two branches lie within 1 meV of each other. Near Z they have no splitting that is linear in k, or one with a coefficient under 0.05 eV Å. The fit gives about 0.032, which is too small to be resolved here.", "Spins at the conduction edge: the band's two branches lie within 1 meV of each other. Near Γ they have no splitting that is linear in k, or one with a coefficient under 0.05 eV Å. The fit gives about 0.008, which is too small to be resolved here.", "The remaining notes are on the crystal's structure and ground state.", "The crystal's strongest bonds, judged by their lengths, formed layers before its relaxation, and now form a three-dimensional network.", "At its size, the gap in r²SCAN+rVV10 is typically 20 to 40% too narrow, by our tests, and can be under half the real one."]}, "run_times": {"this_property": ["r²SCAN single point, 2 runs (6 atoms): 5 s (75 k-points) and 9 s (192 k-points) on 4 vCPUs (AMD EPYC).", "r²SCAN single point with band energies, 2 runs (6 atoms, 128 k-points): 8 s (bands at 6 k-points) and 13 s (bands at 92 k-points) on 4 vCPUs (AMD EPYC).", "r²SCAN+SOC single point with band energies (6 atoms, 100 k-points, with a search for the band edges over many further k-points): 41 s on 16 vCPUs (Intel Xeon).", "Together these used 13 vCPU-minutes."]}}